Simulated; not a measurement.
{"step": "Si–Si + H₂ → Si–H + H–Si", "site": "a vacancy of O", "place": "1.4 Å into the amorphous SiO₂ from interface 1, relaxed Si₀.₂₅Ge₀.₇₅(001) under SiO₂", "stack": "SiO₂ on relaxed Si₀.₂₅Ge₀.₇₅(001)", "series": ["the step Si–Si + H₂ → Si–H + H–Si, at the O vacancy of amorphous SiO₂ in a stack of SiO₂ on relaxed Si₀.₂₅Ge₀.₇₅(001), by its depth at interface 1, relaxed Si₀.₂₅Ge₀.₇₅(001) under SiO₂"], "model": "The clean cell has 212 atoms and is 11.2 × 11.2 Å in the plane. It repeats 18 Å of Si₀.₂₅Ge₀.₇₅ and 12 Å of amorphous SiO₂, with no vacuum. In the plane the Si₀.₂₅Ge₀.₇₅ has r²SCAN's lattice constant (a = 5.611 Å). The alloy is ordered, but its atoms that bond to the film's anions are all Si, and those that bear H are Ge. Its band edges are those of a 16-atom cell of another order, which in r²SCAN lay within 0.06 eV (about 10% of the gap) of the mean of six random 64-atom ones. The film is one small, fully bonded network of about 2.2 g/cm³, which stands in for the glass. The channel's atoms with one, two and three bonds to O number 5, 2 and 1 at interface 1, and 4, 3 and 2 at interface 2. The cell has the bonds of a model of SiO₂ on relaxed Si₀.₅Ge₀.₅(001). That is one of 48 networks that were annealed by switching bonds under a model of springs, with four H atoms on chosen sorts of site. The learned potential PET-MAD relaxed the lowest, and r²SCAN chose among eight for a low energy, a clean gap, a small field in the channel and a usual density. The cell was aged until 47 anneals and pushes with PET-MAD proposed nothing that r²SCAN put 0.01 eV lower. r²SCAN then relaxed its atoms and its period. A real interface has many local structures, and this is only one. The alloy's order has two planes of pure Ge and two of half Ge in turn, which a trend with depth will follow.", "method": "Plane-wave PAW DFT in our DFT code, with waves that fade out about a cutoff of 510 eV and end at 561, the one k-point (¼, ¼, ¼) and 0.01 eV of Gaussian smearing. A model of springs sketched routes for this step, with its possible partners and the sides from which they meet. A learned potential followed those, and proposed 3 routes. The meta-GGA r²SCAN took a single point at each one's top, and relaxed the ends of each, with all atoms free in a fixed lattice. It ran a climbing-image nudged elastic band of five inner images on 3 of them, and the one with about the lowest top is given, with a preference for the named bonds and for low ends. The screened hybrid HSE06 then relaxed that route's ends and band again. The values in the double range-separated hybrid HISS are single points on HSE06's structures. The values in r²SCAN+rVV10 and the GGA RPBE are single points on r²SCAN's structures. The periodic images of each stage's fitted dipole are removed by this study's own model of layered dielectrics. Every functional's start, top and end were solved with a search for lower electronic states. This is one step at one site of one model, and another mechanism can be lower. The energies have no vibrations, tunnelling or temperature.", "known_errors": "Against 10 measured activation energies of H₂'s reaction with dangling bonds and of the H's loss, with zero-point terms, HSE06 was 0.35 eV off on average (16% of their size). That missed our marks, but beat predicting no change between like cases. The others' mean misses were: HISS 0.36 eV (17%), r²SCAN 0.39 eV (18%). At the Si and Ge of a channel, its barriers counted from H₂ in the gas were on average 0.33 eV too low (21%), and its energies to free an H atom 0.48 eV too high (18%). Some of the measured barriers count from H₂ dissolved in the oxide, which could move that first error by 0.1 eV (6%) either way. Those are all in Si, SiGe, SiC or SiO₂, and no other material's, passivant's or step's energy was checked. In 162 cases drawn at random, a wider search from another seed found a top over 0.1 eV lower in r²SCAN for 11, by up to 1.05 eV (65% of its barrier). In 124 cases, VASP's r²SCAN barrier on the same structures differed by 0.01 eV on average (0.9%). A site alone was relaxed once from the clean stack's structure, with no search for lower forms. ", "notes": ["In r²SCAN another route's start, with the reactants placed otherwise, lies 0.06 eV under this one's, so the barrier from there is that much higher.", "In r²SCAN another route's end, with the products placed otherwise, lies 0.16 eV under this one's, so the barrier from there is that much higher."], "conventions": "The reaction energy is the end's less the start's. Each is this route's own local minimum, with the reactants or the products side by side, and their lowest form can lie well under it. Atoms keep their numbers in the clean stack, but for added ones and the site's own H, which follow those, and z runs across the layers. Each near atom is given in one periodic image, so a bond may cross the cell's edge. An IAO charge is an atom's charge in our DFT code's intrinsic atomic orbitals.", "bonds_in_HSE06": {"broken": ["Si119–Si128", "H213–H214"], "formed": ["Si119–H213", "Si128–H214"]}, "barrier_eV": {"HSE06": 2.61, "HISS": 2.8, "r²SCAN": 2.55, "r²SCAN+rVV10": 2.54, "RPBE": 2.54}, "reverse_barrier_eV": {"HSE06": 1.83, "HISS": 1.98, "r²SCAN": 1.8, "r²SCAN+rVV10": 1.81, "RPBE": 1.74}, "reaction_energy_eV": {"HSE06": 0.78, "HISS": 0.82, "r²SCAN": 0.75, "r²SCAN+rVV10": 0.73, "RPBE": 0.8}, "eV over the neutral site alone and H₂ in the gas": {"start": {"HSE06": 0.1, "HISS": 0.08, "r²SCAN": 0.03, "r²SCAN+rVV10": -0.07, "RPBE": 0.26}, "top": {"HSE06": 2.71, "HISS": 2.88, "r²SCAN": 2.58, "r²SCAN+rVV10": 2.48, "RPBE": 2.8}, "end": {"HSE06": 0.88, "HISS": 0.9, "r²SCAN": 0.78, "r²SCAN+rVV10": 0.67, "RPBE": 1.06}}, "agreement_of_the_functionals": {"spread_of_the_barrier": "0.26 eV, or 10% of HSE06's barrier", "all_give_the_reaction_energy_one_sign": true}, "paths": {"HSE06": {"distance_along_it_angstrom": [0.0, 1.3, 2.61, 3.9, 5.12, 6.55, 8.2], "uncorrected_energy_eV": [0.0, 0.04, 0.11, 0.43, 2.61, 1.23, 0.78], "lengths_angstrom": {"Si119–Si128": [2.4, 2.4, 2.41, 2.44, 2.77, 3.23, 3.3], "Si119–H213": [4.55, 3.8, 3.01, 2.46, 1.74, 1.47, 1.48], "Si128–H214": [4.33, 3.66, 3.01, 2.44, 1.66, 1.5, 1.48], "H213–H214": [0.74, 0.74, 0.74, 0.74, 1.2, 1.98, 2.01]}}, "r²SCAN": {"distance_along_it_angstrom": [0.0, 1.23, 2.68, 3.85, 5.06, 6.74, 8.2], "uncorrected_energy_eV": [0.0, 0.03, 0.13, 0.47, 2.55, 1.05, 0.75], "lengths_angstrom": {"Si119–Si128": [2.4, 2.41, 2.41, 2.45, 2.77, 3.2, 3.33], "Si119–H213": [4.56, 3.83, 2.97, 2.46, 1.75, 1.48, 1.47], "Si128–H214": [4.32, 3.65, 2.93, 2.42, 1.66, 1.5, 1.48], "H213–H214": [0.74, 0.74, 0.74, 0.74, 1.21, 2.04, 2.02]}}}, "hydrogen's_vibrations_in_r²SCAN": {"moving_atoms_with_all_others_held": ["H213", "H214"], "harmonic_modes_per_cm": {"start": [126, 221, 257, 331, 419, 4423], "top": ["1156i", 734, 905, 1032, 1518, 1871], "end": [483, 732, 914, 1229, 2149, 2164], "H₂ in the gas": [4437]}, "zero_point_energy_to_add_eV": {"barrier": {"H": 0.018, "D": 0.012}, "top_over_H₂_in_the_gas": {"H": 0.1, "D": 0.07}, "reverse_barrier": {"H": -0.1, "D": -0.071}, "reaction_energy": {"H": 0.117, "D": 0.083}}}, "rates": {"about": "Estimates as (kT/h) exp(−barrier/kT), with any zero-point term above, and with no entropy or tunnelling. They are for atoms that already lie as at that end, so the supply of a reactant isn't in them. A barrier under 0.15 eV has none, nor has a path with no top between its ends, or an end that is held or that lies over a dip. The isotope ratio is from the harmonic partition functions of the modes above. An error of 0.1 eV is a factor of 18 at 125 °C, and of 6 at 400 °C.", "forward at 125 °C": {"log10_per_second": {"HSE06": -20.3, "HISS": -22.8, "r²SCAN": -19.6, "r²SCAN+rVV10": -19.5, "RPBE": -19.5}, "spread_in_decades": 3.3, "rate_over_that_with_D_for_every_moving_H": 2.1}, "forward at 400 °C": {"log10_per_second": {"HSE06": -6.5, "HISS": -8.0, "r²SCAN": -6.1, "r²SCAN+rVV10": -6.0, "RPBE": -6.0}, "spread_in_decades": 2.0, "rate_over_that_with_D_for_every_moving_H": 2.1}, "reverse at 125 °C": {"log10_per_second": {"HSE06": -9.0, "HISS": -10.9, "r²SCAN": -8.6, "r²SCAN+rVV10": -8.7, "RPBE": -7.8}, "spread_in_decades": 3.1, "rate_over_that_with_D_for_every_moving_H": 2.6}, "reverse at 400 °C": {"log10_per_second": {"HSE06": 0.2, "HISS": -0.9, "r²SCAN": 0.4, "r²SCAN+rVV10": 0.3, "RPBE": 0.9}, "spread_in_decades": 1.8, "rate_over_that_with_D_for_every_moving_H": 1.9}}, "electrons_in_HSE06": {"gap of Si₀.₂₅Ge₀.₇₅, eV": 0.83, "start": {"iao_charges": {"H213": 0.0, "H214": 0.0, "Si119": 1.45, "Si128": 0.38}}, "top": {"iao_charges": {"H213": 0.02, "H214": -0.18, "Si119": 1.51, "Si128": 0.6}}, "end": {"iao_charges": {"H213": -0.22, "H214": -0.13, "Si119": 1.6, "Si128": 0.54}}}, "ends_in_HSE06": {"start": [{"atom": "H213", "bonds_angstrom": {"H214": 0.743}}, {"atom": "H214", "bonds_angstrom": {"H213": 0.743}}, {"atom": "Si119", "bonds_angstrom": {"O171": 1.625, "O193": 1.629, "O150": 1.635, "Si128": 2.399}, "bond_angles_degrees": [106.8, 107.2, 107.6, 108.5, 110.7, 116.0]}, {"atom": "Si128", "bonds_angstrom": {"O183": 1.66, "Si101": 2.374, "Si98": 2.388, "Si119": 2.399}, "bond_angles_degrees": [99.2, 106.4, 109.4, 111.3, 111.9, 117.2]}], "end": [{"atom": "H213", "bonds_angstrom": {"Si119": 1.477}}, {"atom": "H214", "bonds_angstrom": {"Si128": 1.484}}, {"atom": "Si119", "bonds_angstrom": {"H213": 1.477, "O171": 1.618, "O193": 1.62, "O150": 1.63}, "bond_angles_degrees": [96.6, 108.5, 109.0, 112.6, 113.4, 116.4]}, {"atom": "Si128", "bonds_angstrom": {"H214": 1.484, "O183": 1.666, "Si101": 2.382, "Si98": 2.399}, "bond_angles_degrees": [95.8, 96.8, 107.6, 110.4, 116.1, 124.3]}]}, "near_atoms_in_HSE06_angstrom": {"start": {"H214": [0.45, -1.2, 2.24], "H213": [0.51, -1.38, 2.95], "Si128": [-0.54, 1.45, -1.04], "O183": [-1.71, 0.34, -0.61], "Si101": [1.04, 0.27, -2.37], "O151": [1.5, -2.23, 0.15], "O212": [2.27, -0.43, -1.5], "Si119": [0.3, 2.65, 0.86], "O156": [-0.97, -2.94, 0.62], "O171": [0.4, 1.81, 2.24], "O165": [-3.01, -0.39, 1.45], "Si117": [-3.2, 0.22, -0.02], "Si123": [0.47, -3.46, 0.08], "O150": [1.79, 3.19, 0.47], "Ge93": [-0.4, -1.18, -3.75], "O193": [-0.72, 3.89, 1.11], "Si98": [-1.88, 2.91, -2.38], "Si140": [0.28, 1.53, 3.84], "O167": [-1.03, 0.66, 4.15], "O155": [-3.93, 1.64, 0.09], "Si124": [-1.76, -3.67, 1.85], "O192": [1.52, 0.62, 4.31], "O189": [-2.92, 3.66, -1.31], "O186": [0.97, -4.61, 1.11], "Si105": [2.63, 4.01, -0.66], "O162": [-0.66, -3.9, 3.04], "Si133": [-3.86, 3.22, -0.06], "O188": [-3.31, 3.77, 1.34], "Ge102": [3.74, 2.81, -2.39], "Si114": [-2.01, 4.55, 1.82], "O143": [1.57, 4.87, -1.49], "Si139": [0.74, -4.67, 2.72], "O169": [1.93, -4.01, 3.54], "O159": [0.71, 5.02, 3.19]}, "top, those over 0.1 Å from the start": {"H214": [0.0, 0.0, 0.0], "H213": [0.13, 1.13, 0.41], "Si128": [-0.55, 1.16, -1.05], "O183": [-2.03, 0.47, -0.81], "Si119": [0.43, 2.73, 1.01], "O171": [0.58, 1.97, 2.43], "O165": [-3.04, -0.48, 1.35], "Si117": [-3.42, 0.23, -0.03], "O150": [1.87, 3.29, 0.54], "Si98": [-1.88, 2.83, -2.3], "Si140": [0.36, 1.57, 3.98], "O155": [-4.16, 1.62, 0.28], "O192": [1.55, 0.58, 4.42], "O189": [-2.97, 3.51, -1.23], "Si133": [-3.93, 3.17, 0.02]}, "end, those over 0.1 Å from the start": {"H214": [-0.88, 1.31, 0.39], "H213": [0.77, 2.3, -0.2], "Si128": [-0.87, 1.13, -1.09], "O183": [-2.13, 0.03, -1.13], "Si101": [0.94, 0.19, -2.32], "Si119": [0.74, 3.01, 1.1], "O171": [0.71, 2.02, 2.37], "O165": [-3.05, -0.48, 1.25], "Si117": [-3.45, 0.11, -0.19], "O150": [2.18, 3.76, 0.92], "Ge93": [-0.48, -1.24, -3.73], "O193": [-0.57, 3.96, 1.15], "Si98": [-1.95, 2.85, -2.37], "Si140": [0.43, 1.61, 3.92], "O167": [-0.93, 0.75, 4.1], "O192": [1.6, 0.62, 4.4], "Si105": [2.78, 4.24, -0.53], "O188": [-3.15, 3.65, 1.33], "Ge102": [3.7, 2.83, -2.26], "Si114": [-1.91, 4.52, 1.85], "O143": [1.56, 4.9, -1.37]}}, "other_routes_in_r²SCAN": ["Its top lies 0.05 eV under the given one's.", "Its top lies 0.10 eV over the given one's."], "run_times": ["r²SCAN relaxation in our DFT code (212 atoms): 55 s on 16 vCPUs (AMD EPYC).", "r²SCAN single point with a search for lower states in our DFT code, 5 runs (211 to 213 atoms): 140 to 539 s each on 16 vCPUs (AMD EPYC, Intel Xeon).", "sketches of the reaction's routes from a model of springs: 4 s on 2 vCPUs (AMD EPYC).", "searches for saddles and their ends with a learned potential, and not DFT (213 atoms): 39 s on one shared H100.", "r²SCAN single point in our DFT code, 3 runs (213 atoms): 49 to 60 s each on 16 vCPUs (AMD EPYC, Intel Xeon 6975P-C).", "r²SCAN relaxation of a reaction's end in our DFT code, 7 runs (211 to 213 atoms): 93 to 521 s each on 16 vCPUs (AMD EPYC, Intel Xeon, Intel Xeon 6975P-C).", "r²SCAN elastic band in our DFT code, 3 runs (213 atoms): 1,007 to 1,870 s each on 16 vCPUs (AMD EPYC, Intel Xeon).", "HSE06 relaxation in our DFT code (212 atoms): 328 s on 16 vCPUs (AMD EPYC).", "HSE06 single point with a search for lower states in our DFT code (212 atoms): 38 s on one H200.", "HSE06 relaxation of a reaction's end in our DFT code, 3 runs (211 to 213 atoms): 344 to 441 s each on 16 vCPUs (AMD EPYC, Intel Xeon, Intel Xeon 6975P-C).", "HSE06 elastic band in our DFT code (213 atoms): 2,779 s on 32 vCPUs (AMD EPYC).", "HSE06 single point with a search for lower states in our DFT code, 4 runs (211 to 213 atoms): 692 to 968 s each on 32 vCPUs (AMD EPYC, Intel Xeon).", "HISS single point with a search for lower states in our DFT code, 4 runs (211 to 213 atoms): 757 to 1,390 s each on 32 vCPUs (AMD EPYC, Intel Xeon).", "HISS single point with a search for lower states in our DFT code (212 atoms): 64 s on one H100.", "RPBE single point with a search for lower states in our DFT code, 5 runs (211 to 213 atoms): 89 to 317 s each on 16 vCPUs (AMD EPYC, AMD EPYC 9755, Intel Xeon).", "r²SCAN+rVV10 single point with a search for lower states in our DFT code, 5 runs (211 to 213 atoms): 110 to 344 s each on 16 vCPUs (AMD EPYC, Intel Xeon, Intel Xeon 6975P-C).", "r²SCAN displacements of hydrogen in our DFT code, 3 runs (213 atoms): 346 to 627 s each on 16 vCPUs (AMD EPYC, Intel Xeon 6975P-C)."]}